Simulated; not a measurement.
{"material": "amorphous Sn₅₆In₂₀Si₁₅Ga₉ oxide", "nominal_atomic_percent": {"Ga": 3.15, "In": 7.01, "O": 64.97, "Si": 5.25, "Sn": 19.61}, "how_its_cells_were_made": "The learned potential PET-MAD-S 1.6 cooled 6 melts of about 99 atoms (starting temperature 3200 to 3600 K) at 70 to 79 K/ps, with its pressure corrected to DFT's, to 45% of their starting temperature, and then to 300 K in a few ps. VASP, in r²SCAN+rVV10 without spin, then relaxed each glass's atoms and volume at 0 K. Springs kept the hot anions from pairing. So fast a quench leaves more disorder than a real glass has, and the composition may really crystallise or unmix.", "cell": "Number 5 of 6. One cell's values scatter about the glass's.", "atoms_in_the_cell": {"Ga": 3, "In": 7, "O": 65, "Si": 5, "Sn": 20}, "structure": {"method": "A learned potential's quench, last relaxed in r²SCAN+rVV10 by our DFT code.", "cubic_cell_side_angstrom": 10.944, "positions_angstrom": {"Ga": [[3.59, 9.2, 1.87], [2.19, 6.41, 3.03], [9.9, 6.26, 0.03]], "In": [[5.67, 7.82, 7.06], [10.92, 4.82, 6.95], [5.46, 10.4, 10.17], [5.48, 7.18, 3.25], [10.94, 7.75, 4.96], [5.53, 10.61, 4.23], [1.63, 3.29, 2.24]], "O": [[10.41, 7.49, 2.94], [0.66, 10.24, 0.17], [6.66, 6.45, 10.63], [1.69, 8.9, 5.51], [2.17, 10.52, 2.37], [5.04, 4.13, 0.66], [7.69, 10.5, 3.93], [0.36, 0.34, 6.06], [7.33, 8.15, 2.44], [2.87, 9.94, 7.9], [5.35, 8.39, 9.38], [3.29, 2.07, 1.61], [10.94, 4.76, 10.59], [3.66, 10.18, 0.25], [9.42, 9.67, 1.24], [4.5, 8.97, 3.44], [5.74, 0.02, 2.1], [10.79, 3.82, 3.09], [2.69, 1.56, 7.06], [9.55, 1.58, 4.1], [9.48, 9.0, 5.88], [9.26, 6.82, 9.41], [2.58, 4.15, 10.25], [1.98, 7.04, 9.11], [5.4, 1.55, 10.7], [7.44, 10.84, 0.05], [7.73, 4.15, 10.17], [0.33, 7.38, 0.42], [4.18, 6.05, 10.13], [0.4, 9.3, 8.21], [5.42, 2.08, 3.79], [3.55, 0.25, 4.92], [5.74, 1.7, 6.29], [9.02, 6.16, 4.84], [2.09, 5.27, 1.6], [6.17, 6.86, 5.21], [7.53, 2.08, 8.46], [9.23, 1.76, 10.91], [10.88, 9.98, 3.67], [0.8, 2.08, 0.76], [8.02, 0.34, 6.57], [8.7, 9.59, 9.09], [0.07, 6.97, 7.0], [7.12, 2.79, 1.46], [4.81, 7.81, 1.05], [4.32, 3.83, 5.55], [8.8, 4.87, 7.38], [5.7, 0.25, 8.23], [2.14, 8.01, 2.16], [1.26, 1.89, 3.91], [10.69, 3.3, 5.72], [0.6, 3.33, 8.4], [4.54, 3.56, 8.89], [2.21, 4.7, 7.06], [1.47, 6.07, 4.69], [7.0, 3.76, 5.18], [3.64, 7.18, 6.75], [2.26, 1.33, 9.51], [7.76, 7.44, 7.44], [10.58, 0.94, 9.02], [8.84, 5.63, 1.33], [6.77, 5.57, 2.82], [5.42, 9.69, 6.14], [3.86, 5.94, 3.71], [6.1, 5.59, 7.61]], "Si": [[4.21, 4.4, 10.22], [10.73, 2.68, 4.26], [6.89, 1.08, 7.39], [5.22, 7.25, 10.54], [5.61, 2.97, 5.15]], "Sn": [[1.93, 8.12, 7.45], [3.3, 5.54, 5.63], [0.37, 9.03, 1.84], [4.14, 0.13, 6.85], [7.61, 10.1, 1.99], [10.8, 2.75, 10.11], [8.58, 6.68, 3.01], [7.67, 5.75, 8.83], [1.63, 10.86, 4.43], [9.36, 10.87, 5.15], [6.99, 4.79, 1.02], [9.53, 8.34, 7.83], [2.64, 3.14, 8.29], [1.71, 5.99, 10.68], [2.22, 0.64, 0.5], [7.46, 5.51, 5.95], [9.67, 10.66, 10.38], [1.17, 0.26, 7.93], [7.32, 2.11, 10.41], [5.25, 2.01, 1.77]]}}, "density": {"method": "The volume that VASP's r²SCAN+rVV10 gave after the learned potential's quench.", "known_error": "It was 4% from the measured density (root mean square) in 45 oxide glasses and dense films.", "g_per_cm3": 5.79}, "thermal_conductivity": {"method": "Calculated by the harmonic theory of Allen and Feldman, in r²SCAN+rVV10 without spin, by our plane-wave PAW DFT code. That relaxed the cell's atoms again at its volume, to 0.003 eV/Å, and found its force constants by perturbation theory, at 500 eV and Γ. They were interpolated to 4×4×4 wavevectors, with the long-ranged forces of the Born charges. A mode's diffusivity sums its couplings to the others by the heat flux, and we gave that sum's delta function a Gaussian's standard deviation of 1.1 meV, which is four spacings of the lower half of the modes. The modes have Bose–Einstein statistics, and the structure is frozen at every temperature. Anharmonicity, the long free paths of sound waves, any electrons' heat and a film's interfaces are left out.", "known_error": "It usually reads low, and it failed its check on films. For about 55 bulk oxide glasses at room temperature, it gave a median 0.8 of the measured value, and 0.65 to 1.1 for eight in ten. About a quarter of those were measured as diffusivities, which we multiplied by our own heat capacities. For 19 oxide and nitride films the median was 0.8 too, but that range was 0.5 to 1.6, and it predicted the changes between one laboratory's films no better than assuming none. In–Zn and In–Ga–Zn oxides read 0.45 to 0.75, and no oxide of Hf or Zr could be checked. Other temperatures are nearly unchecked, and the cold values can be much lower still, as Si₃N₄'s was at 100 K.", "at_300_k_w_per_m_k": 0.693, "along_x_y_and_z_at_300_k_w_per_m_k": [0.684, 0.703, 0.691], "by_temperature_w_per_m_k": {"100 K": 0.4, "150 K": 0.518, "200 K": 0.598, "250 K": 0.654, "300 K": 0.693, "400 K": 0.741, "500 K": 0.767, "600 K": 0.783}}, "dielectric_response": {"method": "Perturbation theory in r²SCAN+rVV10 by our DFT code, on a shifted 2×2×2 mesh, with the ions' part from the harmonic modes at Γ. One soft mode can dominate that part in a cell.", "known_error": "These weren't themselves checked against measurements. In 356 oxide cells both constants were a median 2% above those of a method in VASP, whose static constant erred by about 25% against measured oxides. That one was 1.6 to 1.8 times too high for five of nine films with much La or Zr, and only 0.4 to 0.6 of the four highest measured constants, those of Nb₂O₅, SrTa₂O₆, LaLuO₃ and a bismuth borate.", "electronic_dielectric_constant": 3.81, "static_dielectric_constant": 11.2, "mean_born_charges_e": {"Ga": 2.86, "In": 3.31, "O": -1.98, "Si": 3.36, "Sn": 4.01}}, "run_times": ["r²SCAN+rVV10 relaxation, perturbation theory with a field and Allen–Feldman sums in our DFT code (100 atoms): 651 s on 16 vCPUs (AMD EPYC)."]}